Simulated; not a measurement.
{"formula": "Ni3Se4O10Cl2", "space_group": "C2/m", "property": "dielectric response", "method": {"name": "r²SCAN+U (U = 2.4 eV on Ni) finite displacements for the vibrations and the Born charges, by forces and Berry phases, and HSE06 perturbation theory for the electronic permittivity, at 0 K, in its magnetic order", "program": "dft", "known_error": "In our tests of this method on magnetic insulators in which HSE06 gave a value, most of them with a U, the electronic permittivity was typically 5% from the measured one (12 crystals, whose mean errors reached 10%), and the static one typically 7% (15, many measured at room temperature, whose mean errors reached 21%)."}, "notes": ["Perturbation theory here doesn't take r²SCAN with spin, so the electronic permittivity is HSE06's, on the same structure.", "The indices and the reflectance, at normal incidence, hold well below the gap and above the vibrations, and the polarisability is by Clausius and Mossotti's relation. A single permittivity is a mean over directions, and the single index and the reflectance follow from the mean electronic permittivity. The principal indices are listed lowest first, and the birefringence is their spread.", "Tensors have x along a and y in the plane of a and b, and a Born tensor is that of the atom at its site's listed position, with a row for each direction of the field. An element's sites are numbered in the structure's order.", "The listed frequencies are harmonic, at Γ and transverse, with each degenerate set given once. Stability away from Γ wasn't calculated.", "The remaining notes are on the crystal's structure and ground state.", "In our tests on oxides of divalent Mn or Ni, the gap in r²SCAN with a U was mostly too narrow, by up to 1.8 eV.", "r²SCAN+U can choose the wrong magnetic order, or give one to a crystal that really has none."], "structure": {"cell": {"a": 7.263, "b": 13.847, "c": 5.771, "beta": 106.79}, "sites": [["Ni", "2a", 0, 0, 0], ["Ni", "4h", 0, 0.1272, 0.5], ["Se", "8j", 0.1517, 0.338, 0.7769], ["Cl", "4i", 0.2031, 0, 0.7438], ["O", "4h", 0, 0.3879, 0.5], ["O", "8j", 0.1405, 0.1095, 0.2345], ["O", "8j", 0.1854, 0.2236, 0.7109]], "relaxed_in": "r²SCAN+U (U = 2.4 eV on Ni)", "starting_structure": "a calculated one from the Materials Project"}, "values": {"static_permittivity": 7.34, "electronic_permittivity": 3.57, "ionic_permittivity": 3.77, "refractive_index": 1.89, "principal_refractive_indices": [1.786, 1.901, 1.979], "birefringence": 0.192, "reflectance_below_the_gap": 0.095, "electronic_polarisability_Å3_per_formula_unit": 30.6, "static_permittivity_tensor": [[7.24, 0, 2.23], [0, 6.53, 0], [2.23, 0, 8.25]], "electronic_permittivity_tensor": [[3.51, 0, 0.36], [0, 3.61, 0], [0.36, 0, 3.6]], "born_charges_e": [{"site": "Ni1", "mean": 2.31, "tensor": [[1.83, 0, 0.53], [0, 2.61, 0], [0.06, 0, 2.49]]}, {"site": "Ni2", "mean": 2.2, "tensor": [[2.1, 0, -0.5], [0, 2.49, 0], [0.16, 0, 2.03]]}, {"site": "Se", "mean": 2.91, "tensor": [[2.98, 0.08, 1.06], [0.45, 2.85, -0.08], [1.01, -0.8, 2.9]]}, {"site": "Cl", "mean": -1.05, "tensor": [[-0.83, 0, -0.02], [0, -1.2, 0], [-0.15, 0, -1.11]]}, {"site": "O1", "mean": -1.92, "tensor": [[-1.52, 0, -2.17], [0, -0.87, 0], [-0.99, 0, -3.36]]}, {"site": "O2", "mean": -1.68, "tensor": [[-2.43, -0.71, 0.33], [-1.05, -1.46, -0.13], [-0.33, -0.42, -1.14]]}, {"site": "O3", "mean": -1.43, "tensor": [[-0.88, -0.15, -0.19], [0.16, -2.26, -0.58], [-0.2, 0.2, -1.16]]}], "infrared_active_frequencies_cm-1": [73, 100, 101, 144, 149, 172, 181, 187, 198, 207, 223, 240, 253, 262, 271, 293, 301, 368, 401, 445, 474, 496, 583, 748, 776, 850, 868], "permittivity_that_each_adds": [0.57, 0.0, 0.17, 0.01, 0.16, 0.12, 0.17, 0.0, 0.03, 0.15, 0.18, 0.24, 0.05, 0.3, 0.04, 0.03, 0.02, 0.46, 0.0, 0.06, 0.12, 0.02, 0.54, 0.11, 0.12, 0.02, 0.08], "other_optical_frequencies_cm-1": [79, 96, 109, 117, 121, 142, 148, 179, 182, 195, 217, 219, 242, 246, 287, 288, 319, 366, 412, 468, 478, 485, 603, 760, 776, 840, 852], "highest_polar_longitudinal_frequency_cm-1": 910}, "ground_state": {"method": "r²SCAN+U", "program": "dft", "energy_above_hull_meV_per_atom": 0, "magnetic_order": "ferrimagnetic"}, "notes_on_the_results": {"notes": ["Of the 3.77 that the ions add to the mean permittivity, 0.57 comes from the vibration at 73 cm⁻¹ (kinetic energy 44% Se, 38% O and 10% Ni), 0.54 from that at 583 cm⁻¹ (90% O) and 0.46 from that at 368 cm⁻¹ (74% O and 18% Ni). The polar vibrations' mean frequency, weighted by what each adds and taken over inverse squares, is 151 cm⁻¹.", "The lowest optical vibration's kinetic energy is 44% Se, 38% O and 10% Ni, and the highest one's 86% O and 14% Se.", "The structure's symmetry forbids piezoelectricity.", "For comparison, the crystal was relaxed again and calculated wholly in PBEsol, with a U of 6.2 eV on Ni. Its volume there is 0.3% smaller. Its gap on the k-mesh is then 3.20 eV. That gives a mean electronic permittivity of 4.06 and a static one of 8.61, with the lowest vibration at 65 cm⁻¹. That relaxation, and any run in PBEsol with phonons or Berry phases, count in this record's times, but not in its values."]}, "run_times": {"this_property": ["r²SCAN+U finite-difference Γ-point phonons with their ground state (19 atoms, 36 k-points, spin-polarised): 4.1 min on 16 vCPUs (AMD EPYC).", "r²SCAN+U single point with Berry-phase polarisation, 31 runs (19 atoms, 4×4×4 k-mesh, spin-polarised): 10 to 40 s each on 16 vCPUs (AMD EPYC), summing to 12 min.", "HSE06 single point (19 atoms, 12 k-points, spin-polarised): 29 s on 16 vCPUs (AMD EPYC).", "HSE06 DFPT permittivity and Born charges with their ground state (19 atoms, 12 k-points, further k-points of its own for the field's response, spin-polarised): 5.7 min on 16 vCPUs (AMD EPYC).", "PBEsol+U single point (19 atoms, 36 k-points, spin-polarised): 18 s on 4 vCPUs (AMD EPYC).", "PBEsol+U single point (19 atoms, 150 k-points, spin-polarised): 20 s on 16 vCPUs (AMD EPYC).", "PBEsol+U relaxation (19 atoms, 36 k-points, spin-polarised, 7 steps): 15 s on 16 vCPUs (AMD EPYC).", "PBEsol+U single point with band energies, 3 runs (19 atoms, 150 k-points, spin-polarised): from 19 s (bands at 45 k-points) to 25 s (bands at 44 k-points) on 16 vCPUs (AMD EPYC), summing to 67 s.", "PBEsol+U DFPT Γ-point phonons, permittivity and Born charges with their ground state (19 atoms, 36 k-points, further k-points of its own for the field's response, spin-polarised): 1.7 min on 16 vCPUs (AMD EPYC).", "Together these used 6.9 vCPU-hours."]}}